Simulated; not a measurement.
{"formula": "CsErCdTe3", "space_group": "Cmcm", "property": "point defect", "of": {"defect": "N on Te's site", "site": ["Te", "8f", 0, 0.3762, 0.5435]}, "method": {"name": "DD-RSH-CAM supercell at one k-point, with the atoms held where r²SCAN+rVV10 left them after a search in PBEsol, and corrected for its size", "program": "VASP 6.6.1, with our DFT code for the band gap and the permittivities, and pydefect 0.10.1 for the correction", "known_error": "Four deep acceptors' levels were 0.4 to 1.2 eV deeper than measured."}, "notes": ["Charges from +1 to −1 were calculated, in a supercell of 48 atoms whose images lie 10.7 Å apart. There, at one mean-value k-point, away from Γ, VASP relaxed eleven defect structures with PBEsol, and then, with r²SCAN+rVV10, the best at each charge that the defect held. A relaxation stops, often at its first step in the second functional, once it is predicted to gain under 4 meV more in the first or 8 meV in the second, and that gain is counted. One that runs out of steps may have up to 50 meV left. The size correction (after Kumagai and Oba) uses a static permittivity of 7.3 to 14.3 by axis. Of two sites it is on the one that is lowest at a charge of −1, by 0.00 eV in PBEsol. Its other charges were started only there, and on another site its levels may differ.", "VASP then ran DD-RSH-CAM on four of the defect's structures and on the perfect cell, with the atoms held. Those are the states that were stable in r²SCAN or might become so, and the hybrid hasn't tested any other charge. The valence-band top is the perfect cell's highest level, moved by r²SCAN's step from its k-point to the true top, and the gap of 2.6 eV is DD-RSH-CAM's by our DFT code. These values leave out spin–orbit coupling, which narrows the ground state's gap by 0.26 eV. The 4f electrons of Er are held in the core, so any band edge, level or trapping that they would bring is left out. DD-RSH-CAM's share of exact exchange falls from 100% at short range to 16% at long range, which is the inverse of the crystal's electronic permittivity, and is half way between at 0.4 Å.", "The remaining notes are on the crystal's structure and ground state.", "Er is calculated as trivalent, with its 4f electrons held in the core, so their moment and levels are left out. Its PAW file is pslibrary's, regenerated with an added f projector that was set by agreement with VASP.", "The gap in r²SCAN+rVV10 is typically 20 to 30% too narrow, by our tests.", "With spin–orbit coupling a gap in r²SCAN+rVV10 is usually too narrow, so it needn't be nearer the real one than the gap without.", "The ground state's values with spin–orbit coupling are our DFT code's without it, plus the changes that VASP finds in r²SCAN, since our DFT code can't add it with our PAW files that hold 4f electrons in the core."], "caution": "Some of these results are doubtful; see the notes after them.", "structure": {"cell": {"a": 4.465, "b": 16.732, "c": 11.707}, "sites": [["Cs", "4c", 0, 0.2511, 0.25], ["Er", "4a", 0, 0, 0], ["Cd", "4c", 0, 0.5416, 0.25], ["Te", "4c", 0, 0.9362, 0.25], ["Te", "8f", 0, 0.3762, 0.5435]], "relaxed_in": "r²SCAN+rVV10", "starting_structure": "a measured one from the Crystallography Open Database"}, "values": {"host_band_gap_eV": 2.55, "stable_charges": [1, -1], "transition_levels": [{"charges": "+1/-1", "above_valence_band_eV": 0.63, "below_conduction_band_eV": 1.92}]}, "ground_state": {"method": "r²SCAN+rVV10", "program": "our DFT code", "energy_above_hull_meV_per_atom": 0, "magnetic_order_without_4f_moments": "none"}, "notes_on_the_results": {"notes": ["As the Fermi level rises through the gap, the defect's charge goes from +1 to −1. (+1/−1) lies 0.63 eV above the valence-band top and 1.92 eV below the conduction-band bottom. It takes more than one electron at once (negative U), and there the charge 0 lies 0.24 eV higher.", "Counting from the valence-band top, the study from r²SCAN+rVV10's energies, in HSE06's gap of 2.2 eV, has (+1/−1) at 0.28 eV. That puts (+1/−1) 1.92 eV below HSE06's conduction-band bottom.", "At a charge of −1, it has 2 Er at 2.11 Å and 1 Cd at 2.19 Å, where Te had 1 Cd at 2.78 Å and 2 Er at 3.09 Å, and lies 1.0 Å off the site. At a charge of +1, it has 1 Te at 2.18 Å, 2 Er at 2.27 Å and 1 Cd at 2.37 Å, where Te had 1 Cd at 2.78 Å and 2 Er at 3.09 Å, and lies 2.0 Å off the site.", "At a charge of +1 it has moved so far that it is really an interstitial beside a vacancy. Only the nearest neighbours are listed, so longer bonds may be left out.", "The remaining notes are on the crystal's structure and ground state.", "The ground state's band edges weren't searched for again with spin–orbit coupling, so its gap with that may be too wide."]}, "run_times": {"this_property": ["Our DFT code, r²SCAN DFPT permittivity and Born charges with their ground state (12 atoms, 48 k-points, 256-point k-mesh for the field's response in a reduced basis): 3.3 min on 16 vCPUs (AMD EPYC).", "Our DFT code, RPA@r²SCAN dielectric matrix at one q-point with its ground state (12 atoms, 3 k-points, 1,824 empty bands, 150 eV screening cutoff): 2.1 min on 16 vCPUs (Intel Xeon).", "Our DFT code, DD-RSH-CAM single point (12 atoms, 24 k-points): 4.5 min on 16 vCPUs (Intel Xeon).", "Our DFT code, DD-RSH-CAM's screened stand-in single point with band energies (12 atoms, 24 k-points, bands at 1 k-point): 2.8 min on 16 vCPUs (AMD EPYC).", "Our DFT code, r²SCAN single point, 2 runs (12 atoms): 7 s (24 k-points) and 13 s (120 k-points) on 4 vCPUs (AMD EPYC).", "Our DFT code, r²SCAN single point with band energies (12 atoms, 24 k-points, bands at 48 k-points): 9 s on 16 vCPUs (AMD EPYC).", "Our DFT code, r²SCAN single point with band energies, 2 runs (12 atoms): 7 s (24 k-points, bands at 8 k-points) and 11 s (81 k-points, bands at 4 k-points) on 4 vCPUs (AMD EPYC).", "Our DFT code, HSE06 single point with band energies (12 atoms, 24 k-points, bands at 1 k-point): 2.1 min on 16 vCPUs (Intel Xeon).", "Our DFT code, r²SCAN DFPT Γ-point phonons, permittivity and Born charges with their ground state (12 atoms, 48 k-points, 256-point k-mesh for the field's response in a reduced basis): 13 min on 16 vCPUs (Intel Xeon).", "pydefect, finite-size charge corrections, 15 runs: 2 to 3 s each on 4 vCPUs (AMD EPYC), summing to 35 s.", "Its runs, timed or not, include those on the perfect crystal, and the semilocal search for the defect's structures."]}}